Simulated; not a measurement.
{"formula": "MnF5", "space_group": "Pnma", "property": "magnetic ordering temperature, exchange couplings and magnons", "method": {"name": "r²SCAN+U+rVV10 (U = 1.7 eV on Mn) fit to collinear orders' energies, with a classical Monte Carlo", "program": "The DFT code and UppASD 6.0.2", "known_error": "On oxides and fluorides with a U it was mostly too low, and came within a quarter of the measured ordering temperature for 7 of 9 in our first test but only 1 of 11 in a second, where it gave 0.1 to 2 times the measured one, and it was far too high for a ferromagnetic iodide."}, "notes": ["The couplings are from the energies of collinear orders, with the relaxed crystal held. 15 runs were made, in cells of up to 48 atoms. The k-meshes have 32 to 72 points.", "The Curie–Weiss temperature is much rougher than an ordering temperature, and can have the wrong sign where couplings compete.", "A coupling's neighbours are the number of such pairs that an atom of its first site has, on average.", "With the same couplings, quantum spins S would have mean-field and Curie–Weiss temperatures (S + 1)/S times as large as these classical ones.", "With a U the couplings and magnons may still be too strong. Classical spins order too low, which can hide that in the temperature.", "The remaining notes are on the crystal's structure and ground state.", "In our tests on five chlorides and bromides, the gap in r²SCAN with a U was up to 1.5 eV too narrow. We have tested no fluoride, whose gap may be several eV too narrow.", "r²SCAN+U+rVV10 can choose the wrong magnetic order, or give one to a crystal that really has none."], "caution": "The crystal's structure or ground state is in some doubt; see the notes after the results.", "values": {"curie_temperature_K": 38, "mean_field_temperature_K": 52, "curie_weiss_temperature_K": 52, "model_keeps_the_order": true, "magnon_bandwidth_meV": 26, "spin_wave_stiffness_meV_Å2": 42, "exchange_stiffness_pJ_per_m": 0.44, "mean_spins_with_what_they_induce_μB": {"Mn": 2.0}, "chief_couplings": [{"pair": "Mn–Mn", "distance_Å": 3.68, "neighbours": 2, "J_meV": 0.87}, {"pair": "Mn–Mn", "distance_Å": 4.8, "neighbours": 2, "J_meV": 2.22}, {"pair": "Mn–Mn", "distance_Å": 4.96, "neighbours": 2, "J_meV": 3.06}, {"pair": "Mn–Mn", "distance_Å": 5.25, "neighbours": 2, "J_meV": 0.1}, {"pair": "Mn–Mn", "distance_Å": 5.44, "neighbours": 4, "J_meV": 0.07}, {"pair": "Mn–Mn", "distance_Å": 5.58, "neighbours": 2, "J_meV": 0.37}]}, "structure": {"cell": {"a": 5.25, "b": 7.877, "c": 7.502}, "sites": [["Mn", "4c", 0.264, 0.25, 0.0783], ["F", "4c", 0.0888, 0.25, 0.3047], ["F", "4c", 0.4257, 0.25, 0.8833], ["F", "4c", 0.4804, 0.25, 0.5305], ["F", "8d", 0.2273, 0.536, 0.6191]], "relaxed_in": "r²SCAN+U+rVV10 (U = 1.7 eV on Mn)", "starting_structure": "a guess, made by putting other elements into another crystal's structure, and relaxing or resizing it with learned potentials"}, "ground_state": {"method": "r²SCAN+U+rVV10", "program": "dft", "energy_above_hull_meV_per_atom": 74, "magnetic_order": "ferromagnetic"}, "notes_on_the_results": {"notes": ["They are fitted to E = −Σ J e·e over pairs of unit vectors, so a positive J favours parallel spins. There are 7 couplings, out to 7.5 Å, which take in those of longer bonds. Of the couplings, 1 is too small to tell from none, and taken as none. The fit misses the energies by 0.07 meV per spin, where those energies span 13 meV per spin.", "All of one atom's couplings add up to: Mn +13.6 meV.", "In the model this order is stable against every small turn, so no spiral, canting or other order lies lower.", "The magnons are from linear spin-wave theory without anisotropy. Their stiffness is the geometric mean of three principal values that run from 19 to 84 meV Å².", "The remaining notes are on the crystal's structure and ground state.", "Another structure of this formula, one built by analogy with a form of CrF₅, in space group Pbcm, lies 16 meV per atom below the crystal."]}, "run_times": {"this_property": ["r²SCAN+U+rVV10 single point, 15 runs (spin-polarised): from 12 s (24 atoms, 72 k-points) to 35 s (48 atoms, 32 k-points) on 16 vCPUs, summing to 5.3 min.", "UppASD, classical Heisenberg Monte Carlo temperature scan with the model's ground state and spin waves (4 spins and 28 couplings per cell, supercells of some thousands of spins): 20 s on 16 vCPUs (AMD EPYC).", "Together these used 91 vCPU-minutes."]}}